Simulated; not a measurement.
{"material": "amorphous Ge₃₄As₂₆Se₄₀", "nominal_atomic_percent": {"As": 26.0, "Ge": 34.0, "Se": 40.0}, "how_its_cells_were_made": "A learned potential (a NEP) cooled 6 melts of about 100 atoms (starting temperature 1200 K) at 0.7 K/ps, under 0.3 GPa, and another, PET-MAD, annealed them. VASP, in r²SCAN+rVV10 without spin, then relaxed each glass's atoms and volume at 0 K. The melts were cooled under a load, which was chosen to bring six trial glasses near their measured densities. So fast a quench leaves more disorder than a real glass has, and the composition may really crystallise or unmix.", "cell": "Number 2 of 6. One cell's values scatter about the glass's.", "atoms_in_the_cell": {"As": 26, "Ge": 34, "Se": 40}, "structure": {"method": "A learned potential's quench, last relaxed in r²SCAN+rVV10 by our DFT code.", "cubic_cell_side_angstrom": 13.913, "positions_angstrom": {"As": [[9.79, 12.49, 5.54], [13.71, 9.68, 2.84], [12.73, 6.38, 11.33], [0.32, 8.26, 11.07], [12.93, 8.59, 0.75], [4.42, 2.0, 5.47], [11.98, 11.41, 2.78], [1.34, 11.39, 10.0], [8.87, 10.75, 0.23], [13.52, 10.29, 12.91], [2.56, 0.87, 2.83], [9.23, 8.65, 12.98], [2.75, 5.81, 11.42], [0.64, 6.74, 0.58], [8.53, 11.05, 3.99], [0.58, 4.6, 11.03], [1.74, 3.2, 3.01], [0.01, 1.21, 13.09], [2.13, 7.3, 9.53], [0.95, 5.31, 8.66], [7.74, 8.82, 11.02], [7.61, 4.77, 2.72], [2.04, 7.74, 12.75], [12.52, 6.12, 8.85], [11.56, 10.21, 11.37], [5.64, 8.35, 12.23]], "Ge": [[0.94, 13.87, 9.95], [9.82, 2.47, 2.48], [5.16, 5.06, 2.95], [10.09, 9.72, 2.39], [11.64, 5.95, 5.32], [6.38, 9.57, 5.48], [2.29, 11.76, 7.74], [8.03, 7.02, 3.56], [7.21, 7.65, 0.11], [7.89, 0.56, 8.73], [1.56, 11.42, 2.57], [9.42, 0.18, 12.87], [7.68, 13.58, 6.3], [7.8, 13.09, 2.81], [2.51, 7.96, 1.87], [4.8, 11.43, 7.99], [7.85, 6.33, 10.39], [1.81, 1.94, 11.39], [3.98, 1.36, 7.84], [9.63, 4.6, 8.13], [2.0, 0.49, 0.45], [12.81, 11.4, 9.58], [5.82, 4.31, 8.39], [6.74, 11.87, 13.5], [10.96, 3.19, 0.27], [7.07, 10.98, 9.65], [11.13, 2.09, 6.2], [13.32, 3.18, 3.92], [4.14, 3.8, 13.8], [10.57, 11.92, 12.82], [2.79, 9.4, 5.18], [9.82, 11.02, 7.46], [7.74, 5.25, 0.33], [4.41, 5.79, 5.3]], "Se": [[10.32, 2.15, 12.06], [7.89, 3.38, 9.28], [5.71, 6.55, 9.03], [9.62, 0.14, 1.42], [4.89, 10.57, 12.73], [0.94, 10.5, 6.17], [7.86, 9.61, 7.6], [10.13, 7.9, 4.42], [3.83, 3.29, 9.25], [12.49, 13.76, 9.4], [11.64, 3.84, 9.16], [11.72, 1.37, 3.75], [6.85, 8.68, 2.23], [12.15, 5.07, 3.07], [1.77, 0.34, 7.56], [5.59, 12.39, 5.84], [6.44, 3.92, 12.8], [7.54, 1.03, 4.3], [0.7, 13.4, 3.58], [4.3, 9.04, 6.98], [3.71, 0.95, 12.75], [10.07, 5.38, 13.63], [9.43, 6.86, 8.54], [2.57, 3.57, 5.31], [2.21, 12.02, 0.36], [4.91, 2.81, 2.1], [9.31, 12.28, 9.44], [7.19, 13.83, 12.14], [5.41, 0.04, 9.22], [12.43, 12.19, 0.48], [6.81, 6.97, 5.57], [3.7, 10.75, 3.47], [13.43, 3.35, 0.16], [2.22, 7.22, 4.32], [5.81, 12.82, 1.58], [13.31, 3.23, 6.29], [4.3, 6.32, 1.07], [6.15, 3.57, 6.04], [9.69, 4.25, 5.74], [11.95, 10.01, 7.75]]}}, "density": {"method": "The volume that VASP's r²SCAN+rVV10 gave after the learned potential's quench.", "known_error": "It was about 4% under the measured density in 32 chalcogenide glasses and films.", "g_per_cm3": 4.67}, "thermal_conductivity": {"method": "Calculated by the harmonic theory of Allen and Feldman, in r²SCAN+rVV10 without spin, by our plane-wave PAW DFT code. That relaxed the cell's atoms again at its volume, to 0.003 eV/Å, and found its force constants by perturbation theory, at 300 eV and Γ. They were interpolated to 4×4×4 wavevectors, with the long-ranged forces of the Born charges. A mode's diffusivity sums its couplings to the others by the heat flux, and we gave that sum's delta function a Gaussian's standard deviation of 0.44 meV, which is four spacings of the lower half of the modes. The modes have Bose–Einstein statistics, and the structure is frozen at every temperature. Anharmonicity, the long free paths of sound waves, any electrons' heat and a film's interfaces are left out.", "known_error": "It usually reads low, and it failed its check on changes. For about 35 chalcogenide glasses and films at room temperature, it gave a median of about 0.75 of the measured value, and 0.6 to 1.15 for eight in ten. Most bulk selenides read about 0.7, as did Ge₂Sb₂Te₅, the best-measured film, while one laboratory's films and two Te-rich glasses mostly read high. It followed the changes among bulk Ge–Ga–Se glasses, but among like tellurides it did worse than assuming none. Other temperatures are unchecked, and many such glasses soften or crystallise below 600 K.", "at_300_k_w_per_m_k": 0.176, "along_x_y_and_z_at_300_k_w_per_m_k": [0.182, 0.178, 0.167], "by_temperature_w_per_m_k": {"100 K": 0.156, "150 K": 0.167, "200 K": 0.172, "250 K": 0.174, "300 K": 0.176, "400 K": 0.177, "500 K": 0.178, "600 K": 0.178}}, "dielectric_response": {"method": "Perturbation theory in r²SCAN+rVV10 by our DFT code, on one shifted k-point, with the ions' part from the harmonic modes at Γ. One soft mode can dominate that part in a cell.", "known_error": "These weren't checked against measurements, and defect levels in a quenched cell's gap can inflate them. In 99 chalcogenide cells the electronic constant was a median 6% above that of a method in VASP, and the static one 9%. In this cell, the program warned that the k-points may be too few for this response.", "electronic_dielectric_constant": 10.3, "static_dielectric_constant": 17.5, "mean_born_charges_e": {"As": 0.01, "Ge": 2.08, "Se": -1.78}}, "run_times": ["r²SCAN+rVV10 relaxation, perturbation theory with a field and Allen–Feldman sums in our DFT code (100 atoms): 906 s on 16 vCPUs (AMD EPYC)."]}